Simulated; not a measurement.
{"formula": "ScCrC2", "space_group": "P6_3/mmc", "property": "plasma frequency and Fermi velocity", "method": {"name": "r²SCAN", "program": "The DFT code and BoltzTraP2 26.3.1", "known_error": "In our tests on 28 metals, its plasma frequencies missed the measured ones by 13% in the median and were mostly too high, most of all in the magnets Fe and FeSn, at 1.7 and 2.6 times the measured."}, "notes": ["BoltzTraP2 interpolated the bands from 540 irreducible k-points. The sums over the Fermi surface are at 300 K, without spin–orbit coupling, averaged over magnetic domains. The plasma frequency is Drude's, unscreened. All electrons are taken to have one mean free path λ, which isn't calculated. Correlations that make electrons heavier are left out.", "These are the figures of the magnetic order that is given, and can change much with that order.", "The remaining notes are on the crystal's structure and ground state.", "r²SCAN puts the magnetic metals Cr, Fe and Co too low in energy beside many of their compounds, so one that has been made can seem unstable, most of all where that element is among its competing phases.", "r²SCAN can give a metal moments that are too large, or that the real one lacks, and can choose the wrong order."], "structure": {"cell": {"a": 3.266, "c": 9.005}, "sites": [["Sc", "2a", 0, 0, 0], ["Cr", "2c", "1/3", "2/3", 0.25], ["C", "4f", "1/3", "2/3", 0.6652]], "relaxed_in": "r²SCAN", "starting_structure": "a calculated one from the Materials Project"}, "values": {"plasma_frequency_eV": 3.4, "rms_fermi_velocity_1e5_m_per_s": 3.56, "resistivity_times_mean_free_path_1e-16_ohm_m2": 15.6, "lowest_plasma_frequency_eV": 2.83, "highest_plasma_frequency_eV": 3.66, "resistivity_times_mean_free_path_along_best_axis_1e-16_ohm_m2": 13.2, "resistivity_times_mean_free_path_along_worst_axis_1e-16_ohm_m2": 24.0}, "ground_state": {"method": "r²SCAN", "program": "dft", "energy_above_hull_meV_per_atom": 1, "magnetic_order": "antiferromagnetic"}, "notes_on_the_results": {"notes": ["The plasma frequency is 3.66 eV in the ab plane and 2.83 along c, with a root mean square of 3.40.", "The resistivity times λ is 13.2 × 10⁻¹⁶ Ω m² in the ab plane and 24.0 along c, with a harmonic mean of 15.6."]}, "run_times": {"this_property": ["r²SCAN single point with band energies, 5 runs (16 atoms, 528 k-points, spin-polarised): from 45 s (bands at 90 k-points) to 2.4 min (bands at 540 k-points) on 16 vCPUs, summing to 7.3 min.", "BoltzTraP2, band interpolation and Boltzmann transport, 3 runs (16 atoms): from 3 s (16 bands, 90 irreducible k-points) to 5 s (18 bands, 540 irreducible k-points) on 4 vCPUs (Intel Xeon), summing to 12 s.", "Together these used 2.0 vCPU-hours."]}}